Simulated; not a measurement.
{"fragment": "Ru(CO)3", "formula": "RuC3O3", "face": "Ru(0001)", "about": "Part of a network of reactions for the thermal atomic layer deposition of Ru on itself. The slab was cut from the crystal at rev-vdW-DF2's lattice (a = 2.711, c = 4.276 Å), and is 6.4 Å thick, with its lowest 50% of atoms held. In rev-vdW-DF2's tests of this slab with Cl, CO and an adatom, a finer k-mesh than the energies' moved an energy of adsorption by up to 0.01 eV (0.5%), a wider cell (where the site was the same) by 0.01 eV (0.6%), and more held layers by 0.07 eV (3.3%), where the percentages are of those energies' mean size.", "method": "Plane-wave PAW DFT. rev-vdW-DF2 made the structures and vibrations, from starts that learned potentials proposed, and r²SCAN+rVV10, optB88-vdW and RPBE are single points on those structures. optB88-vdW is close kin to rev-vdW-DF2, so their agreement shows little, and RPBE has no dispersion, so it binds large fragments too weakly. A star marks what is adsorbed. Each fragment is alone in its cell on a clean face, where a film that grows is crowded and rough. Energies are electronic, with no zero-point energy unless they say so. The slab is Ru64, with its lowest 32 atoms held, in a cell of 1.02 nm² by 25 Å, with a dipole correction. Its k-mesh is 2×2 shifted for structures and 3×3 shifted for energies, which are extrapolated from a Gaussian smearing of 0.2 eV. Each energy had a search for lower electronic states. rev-vdW-DF2's also tested for a magnet, and the other methods have spin only where it found one. Free molecules and solids were relaxed in rev-vdW-DF2 too, in cells and meshes of their own, and each method has one cutoff for them and the slab. Atoms count as bonded within 1.22 times the sum of their covalent radii plus 0.1 Å, and hollows of different stacking aren't told apart. Wavenumbers are with the slab held still, so by the reduced mass the stretch of a bond to one of its atoms is too low, by up to about half where that atom is much the lighter.", "search": "The learned potential PET-MAD relaxed 64 starts, which were made by docking it at random sites. It then tried 32 changes to the lowest. Another learned potential relaxed 96 more starts. DFT relaxed 5 of the proposed structures.", "known_errors": ["Against 9 binding energies of H, O and small molecules on Ru, Rh and Ir, derived from measurements, the mean absolute error was 0.33 eV (29% of the mean size) in rev-vdW-DF2, 0.49 (43%) in r²SCAN+rVV10, 0.33 (29%) in optB88-vdW and 0.29 (25%) in RPBE. In rev-vdW-DF2, all of them were too strong. RPBE's error is mostly that of NH₃ and two alkanes, which it binds too weakly or not at all. In rev-vdW-DF2, 7 differences between them of over 0.2 eV (0.61 on average) were 25% off, and 100% had the right sign. So rev-vdW-DF2 missed our pass mark (0.2 eV and 25%, with differences under 50% off and 85% right in sign). Trends between faces are barely tested. No measured case had a halogen, a precursor or a large ligand, or was on Mo or a compound.", "In all 26 whole reactions that were checked against tabulated enthalpies (of metal halides, carbonyls and RuO₄), all four methods put the way from the gaseous precursor to the film too far uphill, by a mean 1.6 to 1.9 eV a molecule (47% to 57% of the mean size). Their spread doesn't show this error, and how it's shared among the steps is unknown.", "A random 75 early fragments were searched again, about three times as hard and from another seed. In rev-vdW-DF2 that found a state over 0.1 eV lower (3% of a mean formation energy) in 6 of them, by at most 0.8 eV. The larger ones among them had had about 50 to 65 starts on PET-MAD, where later ones have 112."], "formation_energy_eV": {"reaction": "Ru(solid) + 3 CH4(g) + 3 H2O(g) → Ru(CO)3* + 9 H2(g)", "rev-vdW-DF2": 3.63, "r²SCAN+rVV10": 4.07, "optB88-vdW": 3.43, "RPBE": 4.94, "range": "1.51 eV, 38% of their mean size (0.64 eV without RPBE)", "signs": "agree"}, "in_rev-vdW-DF2": {"bonded": "Ru to 3 Ru; C to 3 Ru; C to 1 Ru (×2)", "bonds_to_the_slab_Å": {"Ru1–Ru(s)": [2.5, 2.67, 2.69], "C2–Ru(s)": [2.02, 2.1, 2.13], "C4–Ru(s)": [2.11], "C6–Ru(s)": [2.0]}, "own_bonds_Å": {"Ru1–O3": 2.14, "C2–O3": 1.26, "Ru1–C4": 1.96, "C4–O5": 1.19, "Ru1–C6": 2.03, "C6–O7": 1.19}, "bader_charge_e": -0.86, "bader_charges_e": {"Ru1": 0.57, "C2": 0.36, "O3": -1.06, "C4": 0.7, "O5": -1.08, "C6": 0.73, "O7": -1.08}, "work_function_eV": {"clean": 5.3, "with_it": 5.67}, "d_band_centre_of_the_bonded_atoms_when_clean_eV": -1.46, "largest_move_of_a_slab_atom_Å": 0.14, "wavenumbers_cm-1": "47 65 96 103 177 181 188 198 283 299 360 370 384 401 409 438 461 473 1347 1761 1784", "poses_and_their_eV_above_it_on_the_structures_mesh": [["Ru to 3 Ru; C to 3 Ru; C to 1 Ru (×2)", 0.0], ["Ru to 3 Ru; C to 1 Ru; C to 3 Ru", 0.31], ["Ru to 3 Ru; C to 1 Ru (×2)", 0.42], ["Ru to 3 Ru; C to 3 Ru; O to 1 Ru", 0.53]], "structure_Å": "Ru1 0.00 0.00 2.14; C2 1.13 -2.22 1.38; O3 0.87 -1.90 2.58; C4 -0.42 1.91 2.19; O5 -0.64 2.77 2.98; C6 -1.93 -0.62 2.11; O7 -2.64 -0.79 3.05; Ru(s) -1.64 -0.64 0.14; Ru(s) 1.10 -0.61 -0.02; Ru(s) -0.24 1.73 0.10; Ru(s) -0.29 -3.04 0.07; Ru(s) 2.49 -2.99 0.10"}, "notes_on_the_results": {"doubts": ["It has a ligand that touches its Ru only by another atom than the usual C, which is 2.60 Å away."]}, "run_times": ["a search for a fragment's poses with the learned potential PET-MAD (71 atoms): 213 s on 16 vCPUs (AMD EPYC).", "relaxations with a learned potential, and not DFT (71 atoms): 21 s on one shared H100.", "rev-vdW-DF2 relaxation of a slab, 6 runs (64 to 71 atoms): 29 to 225 s each on 16 vCPUs (AMD EPYC).", "rev-vdW-DF2 single point on a slab, with a search for lower electronic states, 3 runs (64 to 71 atoms): 18 to 319 s each on 16 vCPUs (AMD EPYC).", "r²SCAN+rVV10 single point on a slab, with a search for lower electronic states, 2 runs (64 to 71 atoms): 115 to 150 s each on 16 vCPUs (AMD EPYC).", "optB88-vdW single point on a slab, with a search for lower electronic states, 2 runs (64 to 71 atoms): 35 to 69 s each on 16 vCPUs (AMD EPYC).", "RPBE single point on a slab, with a search for lower electronic states, 2 runs (64 to 71 atoms): 31 to 34 s each on 16 vCPUs (AMD EPYC).", "rev-vdW-DF2 force constants of an adsorbate by finite differences in the DFT code, 2 runs (71 atoms): 344 to 386 s each on 16 vCPUs (AMD EPYC)."]}